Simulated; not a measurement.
{"formula": "Bi4In2S9", "space_group": "P-3c1", "property": "surface energy and band edges", "of": {"face": "(0 0 0 1)", "terminations": ["Bi, with 3 S at 1.18 Å and Bi at 2.37 Å beneath it as cut", "In, with 3 S at 1.21 Å beneath it as cut"]}, "method": {"name": "r²SCAN+rVV10 on a slab, with HSE06 for the band edges that are marked so", "program": "dft", "known_error": "In our tests on ten faces, ionisation energies were on average 0.4 eV off in HSE06 and 0.8 in r²SCAN, and up to 1.1 and 1.7 too low (MgO), and seven faces' affinities 0.3 and 0.4 eV off on average, and up to 0.9 and 1.2; the surface energy is untested."}, "notes": ["The cut breaks 7.3 Bi–S (2.84 Å) and 7.3 In–S (2.68 Å) bonds per nm², for the two new faces together.", "The slab's two sides differ, so its energy and stress are their means, and any pair of numbers is in the order of the terminations.", "The slab is bare and stoichiometric. A learned potential (PET-OMat) chose its cut and starting positions, from which r²SCAN+rVV10 relaxed it, with its middle held. A reconstruction may have been missed.", "The remaining notes are on the crystal's structure and ground state.", "The ground state's band edges weren't searched for again with spin–orbit coupling, so its gap with that may be too wide. The ground state's two gaps alone don't show whether spin–orbit coupling has inverted the bands.", "Without spin–orbit coupling, the gap in r²SCAN+rVV10 of a compound of Pb, Bi or Po can be far wider than the real one, as it is in PbTe and Bi₂Te₃.", "With spin–orbit coupling a gap in r²SCAN+rVV10 is usually too narrow, unless the bands are inverted, so it needn't be nearer the real one than the gap without."], "caution": "Some of these results are doubtful; see the notes after them.", "structure": {"cell": {"a": 6.896, "c": 18.559}, "sites": [["Bi", "4d", "1/3", "2/3", 0.02], ["Bi", "4d", "1/3", "2/3", 0.3137], ["In", "4c", 0, 0, 0.1509], ["S", "6f", 0.2833, 0, 0.25], ["S", "12g", 0.0316, 0.348, 0.9142]], "relaxed_in": "r²SCAN+rVV10", "starting_structure": "a calculated one from the Alexandria database", "slab": {"atoms": 60, "thickness_A": 37.1, "surface_cell": {"a": 6.9, "b": 6.9, "gamma": 120.0}}}, "values": {"mean_surface_energy_J_per_m2": 0.32, "ionisation_energy_eV": [4.74, 6.41], "electron_affinity_eV": [3.79, 5.46], "ionisation_energy_hse06_eV": [4.92, 6.6], "electron_affinity_hse06_eV": [3.66, 5.34], "mean_tensile_surface_stress_averaged_over_directions_N_per_m": 1.0, "outer_atoms_move_out_from_slab_middle_A": [{"Bi": -0.3}, {"In": -2.31}]}, "ground_state": {"method": "r²SCAN+rVV10", "program": "dft", "energy_above_hull_meV_per_atom": 69, "magnetic_order": "none"}, "notes_on_the_results": {"notes": ["Relaxing forms new In–S bonds of 2.87 Å in place of severed ones.", "It moves In atoms by up to 2.3 Å, so the values are of a face that has rearranged, and may no longer end as it was cut.", "The surface stress isn't converged with thickness: a thinner slab gives 0.5 N/m.", "The values leave out spin–orbit coupling, which takes the crystal's gap from 0.95 to 0.61 eV, and can move both band edges. If it inverts the bands, the real face may have states that cross the gap.", "Another cut of this face gives 0.39 J/m²."]}, "run_times": {"this_property": ["The learned potential PET-OMat, first guess at the structure, which DFT may not use (30 atoms): 9 s on 4 vCPUs (Intel Xeon).", "The learned potential PET-OMat, screening and relaxations of candidate slabs, 4 runs: from 2.4 min (at most 128 atoms, 1 face) to 7.0 min (at most 128 atoms, 13 faces) on 16 vCPUs (AMD EPYC), summing to 17 min.", "r²SCAN+rVV10 single point, 12 runs: from 11 s (30 atoms, 25 k-points, cell with vacuum) to 2.1 min (120 atoms, 10 k-points, cell with vacuum) on 16 vCPUs (AMD EPYC), summing to 10 min.", "r²SCAN+rVV10 single point, 2 runs (30 atoms, 9 k-points, cell with vacuum): 18 to 27 s each on 4 vCPUs (AMD EPYC).", "r²SCAN+rVV10 single point, 3 runs (30 atoms): from 19 s (50 k-points) to 2.5 min (70 k-points) on 4 vCPUs, summing to 4.6 min.", "r²SCAN+rVV10 relaxation in a fixed cell, 8 runs (cell with vacuum): from 16 s (30 atoms, 16 k-points, 6 steps) to 3.0 min (90 atoms, 4 k-points, 15 steps) on 16 vCPUs (AMD EPYC), summing to 10 min.", "r²SCAN+rVV10 single point with band energies, 4 runs: from 10 s (30 atoms, 36 k-points, bands at 1 k-point) to 2.9 min (120 atoms, 10 k-points, bands at 10 k-points, cell with vacuum) on 16 vCPUs (AMD EPYC), summing to 4.5 min.", "HSE06 single point (30 atoms, 36 k-points): 38 s on 32 vCPUs (AMD EPYC).", "HSE06 single point, 3 runs (cell with vacuum): from 43 s (30 atoms, 9 k-points) to 6.9 min (90 atoms, 3 k-points) on 16 vCPUs (AMD EPYC), summing to 8.6 min.", "Together these used 14 vCPU-hours.", "These runs were for 5 cuts of its faces together."]}}